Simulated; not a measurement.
{"formula": "TiFeCoSi", "space_group": "F-43m", "property": "relaxed structure and formation energy", "method": {"name": "r²SCAN", "program": "dft", "known_error": "On magnetic metals in our tests, it missed measured formation enthalpies by 0.08 eV per atom and volumes by 2% on average. Its competing phases and elements may have used any of our builds. Put on one zero, their energies agreed within 0.13 meV per atom in nine of ten, but about one magnetic run in fifty ended in another state."}, "notes": ["A learned potential took the relaxation's first steps, and DFT finished it. No distortion of lower symmetry was looked for, except any that an order of spins or orbitals brings, so the crystal may be unstable against one.", "The hull is built from a list of measured and predicted phases of these elements, in the same method. Most of those were relaxed by a learned potential and then loosely by DFT, which in a few left the potential's cell as it was.", "In our tests the cohesive energies of 22 transition metals missed by 0.4 eV per atom on average, and a compound carries its elements' errors in proportion.", "The states at the Fermi level are averaged over about 0.1 eV.", "Our list of phases has no other structure of this formula, so none was compared.", "The relaxed crystal is itself among the listed phases, one from the Materials Project.", "r²SCAN puts the magnetic metals Cr, Fe and Co too low in energy beside many of their compounds, so one that has been made can seem unstable, most of all where that element is among its competing phases. In our tests, the formation energies of CoSb, Co₂P, Zr₂Co, HfCo₂, FeGe, FeSi and Cr₃Si lay about 0.1 to 0.2 eV per atom above measured ones, but those of Pt's alloys with Cr or Fe (CrPt₃, FePt, FePt₃ and Fe₃Pt) lay about as far below.", "r²SCAN can give a metal moments that are too large, or that the real one lacks, and can choose the wrong order."], "caution": "Some of these results are doubtful; see the notes after them.", "values": {"formation_energy_eV_per_atom": -0.569, "energy_above_hull_meV_per_atom": 37, "cohesive_energy_eV_per_atom": 5.25, "band_gap_eV": 0.0, "states_at_fermi_level_per_eV_per_atom": 0.26, "unenhanced_sommerfeld_coefficient_mJ_per_K2_per_mol_of_atoms": 0.62, "density_g_per_cm3": 6.83, "volume_Å3_per_atom": 11.59, "magnetic_order": "antiferromagnetic", "kind_of_order_is_decided_in_this_method": true, "net_moment_μB_per_formula_unit": 0.0, "dimensions_of_bonding": 3, "is_polar": false, "nearest_neighbours_Å": {"Fe–Si": 2.47, "Ti–Co": 2.47}, "neighbours": {"Ti": "4 Co at 2.47 Å, 4 Fe at 2.47 Å and 6 Si at 2.85 Å", "Fe": "4 Si at 2.47 Å, 4 Ti at 2.47 Å and 6 Co at 2.85 Å", "Co": "4 Ti at 2.47 Å, 4 Si at 2.47 Å and 6 Fe at 2.85 Å", "Si": "4 Fe at 2.47 Å, 4 Co at 2.47 Å and 6 Ti at 2.85 Å"}, "lowest_mixture_of_other_formulas": [{"formula": "Co2TiSi", "space_group": "Fm-3m", "share_of_atoms": 0.5, "formation_energy_eV_per_atom": -0.685, "structure_is_from": "the Materials Project"}, {"formula": "Fe2TiSi", "space_group": "Fm-3m", "share_of_atoms": 0.5, "formation_energy_eV_per_atom": -0.525, "structure_is_from": "the Materials Project"}], "energy_above_that_mixture_meV_per_atom": 37}, "measured": ["Measured: saturation moment per atom 0.3108 μB (magnetometry)."], "structure": {"cell": {"a": 5.703}, "sites": [["Ti", "4a", 0, 0, 0], ["Fe", "4c", 0.25, 0.25, 0.25], ["Co", "4d", 0.75, 0.75, 0.75], ["Si", "4b", 0.5, 0.5, 0.5]], "relaxed_in": "r²SCAN", "before_relaxation": {"source": "a calculated one from the Materials Project", "space_group": "F-43m", "cell": {"a": 5.724}, "sites": [["Ti", "4a", 0, 0, 0], ["Fe", "4c", 0.25, 0.25, 0.25], ["Co", "4d", 0.75, 0.75, 0.75], ["Si", "4b", 0.5, 0.5, 0.5]]}}, "notes_on_the_results": {"notes": ["The formation energy is relative to ω-Ti (lower in r²SCAN than its usual form), ferromagnetic bcc Fe, ferromagnetic fcc Co (lower in r²SCAN than its usual form) and diamond Si.", "In its magnetic order, a distortion strains the crystal by up to 2.4%, which is averaged out in the structure that is given.", "Its electrons could fill whole bands, but these overlap the next by at least 1.51 eV."]}, "run_times": {"relaxation_and_ground_state": ["r²SCAN single point (4 atoms, 6×6×6 k-mesh, spin-polarised): 4 s on 4 vCPUs (AMD EPYC 9R45).", "r²SCAN relaxation (4 atoms, 9×9×9 k-mesh, spin-polarised, 4 steps): 8 s on 4 vCPUs (Intel Xeon Platinum 8488C).", "r²SCAN relaxation (4 atoms, 17×17×17 k-mesh, spin-polarised, 4 steps): 8 s on 16 vCPUs (AMD EPYC).", "r²SCAN single point, 16 runs: from 5 s (4 atoms, 9×9×9 k-mesh, light settings) to 48 s (8 atoms, 864 k-points, spin-polarised) on 4 vCPUs (AMD EPYC), summing to 5.2 min.", "r²SCAN single point, 3 runs (spin-polarised, light settings): from 20 s (4 atoms, 864 k-points) to 2.3 min (8 atoms, 432 k-points) on 4 vCPUs (AMD EPYC), summing to 3.1 min.", "r²SCAN relaxation, 3 runs (8 atoms, 392 k-points, spin-polarised): from 12 s (2 steps) to 16 s (6 steps) on 16 vCPUs (AMD EPYC), summing to 42 s.", "r²SCAN single point with band energies (8 atoms, 864 k-points, bands at 205 k-points, spin-polarised): 26 s on 16 vCPUs (AMD EPYC).", "Together these used 54 vCPU-minutes."]}}